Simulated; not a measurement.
{"formula": "CuMnS2", "space_group": "P-4m2", "property": "magnetocrystalline anisotropy and orbital moments", "method": {"name": "r²SCAN with spin–orbit coupling, in the projected form, by second variation, summed by tetrahedra", "program": "dft", "known_error": "On 20 ferromagnetic metals in our tests, given their measured structures and orders, it had the measured easy direction for 16 and the anisotropy constant within a factor of two for 10, but another order can reverse its sign. r²SCAN has no unique form for spins that can tilt. On 60 random magnets with small cells, in the DFT code but with smearing, older PAW data and coarser k-meshes, the spin–orbit part in its multicollinear form, which we trust less, differed from the projected form's by a median of 21%, and had the other sign for 6. In the projected form, second variation came within 10% of self-consistent runs for 56 of the 58 of those that had both."}, "notes": ["The anisotropy is for 0 K, and includes the dipolar energy. We haven't tested the orbital moments against measurements.", "The remaining notes are on the crystal's structure and ground state.", "Without a U, r²SCAN can turn an insulating sulfide or selenide with moments into a metal, as r²SCAN did GaV₄S₈ in our tests, though most such metals had no gap in HSE06 either.", "r²SCAN can give a metal moments that are too large, or that the real one lacks, and can choose the wrong order."], "caution": "Some of these results are doubtful; see the notes after them.", "structure": {"cell": {"a": 3.786, "c": 5.285}, "sites": [["Cu", "1a", 0, 0, 0], ["Mn", "1c", 0.5, 0.5, 0.5], ["S", "2g", 0, 0.5, 0.2383]], "relaxed_in": "r²SCAN", "starting_structure": "a calculated one from the Open Quantum Materials Database"}, "values": {"anisotropy_constant_MJ_per_m3": -0.063, "anisotropy_energy_meV_per_magnetic_atom": -0.03, "easy_plane_at_right_angles_to": "c", "direction_is_clear_of_the_k_point_error": false, "spin_magnetisation_T": 0.62, "orbital_moments_μB": {"spins along c": {"Cu": 0.027, "Mn": 0.001, "S": -0.003}, "spins along a": {"Cu": 0.026, "Mn": 0.002, "S": -0.002}}}, "ground_state": {"method": "r²SCAN", "program": "dft", "energy_above_hull_meV_per_atom": 15, "magnetic_order": "ferromagnetic"}, "notes_on_the_results": {"notes": ["Spin–orbit coupling is added to the collinear state by second variation. In r²SCAN the spin moments within atomic spheres are Cu −0.21, Mn 3.90, S −0.08 μB.", "The spins come out lying in the plane at right angles to c. Along c they cost 0.0300 meV per magnetic atom more, so K = −0.063 MJ/m³, to within about 0.032 from the k-points and how they are summed. K is too near its error, so which direction is easier isn't settled.", "In meV per magnetic atom, the energy along a less that along c is made of +0.0152 from spin–orbit coupling in second variation with smearing, −0.0053 from removing the smearing and −0.0399 from the dipolar fields between the atoms (without a sample's shape). Half the change in each element's spin–orbit energy is Cu +0.0101, Mn +0.0258, S −0.0213. That splits what two elements cause together equally between them, and would add up to the first part if second order were exact.", "Orbital moments are means over a site's atoms, projected on orthogonalised (Löwdin) atomic orbitals, in second variation, and positive where parallel to the atom's spin.", "The anisotropy field 2|K|/M would be 0.259 T, but no field, magnetic hardness or energy product is given as a value, since K's sign isn't settled.", "The elements' parts nearly cancel, so second variation may be far off a self-consistent result.", "The dipolar part is summed over the spin density of the run without spin–orbit coupling. It leaves out each atom's field on itself, taking an atom to be all the points that lie nearest to it. With touching spheres as the atoms, it would be −0.0390 meV per magnetic atom, in place of −0.0399.", "In its projected form, r²SCAN sees the spin density only along the direction that is being tested, so a tilt of the spins away from that direction has no exchange field.", "The finest k-mesh has 13,500 points. The directions' energies are summed on it by tetrahedra, which have no smearing but converge more slowly with the k-mesh. The density, the spin and orbital moments and the elements' shares have a Gaussian smearing of 0.1 eV. The PAW data and the cutoff, of 528 eV, are the defaults of the DFT code.", "The remaining notes are on the crystal's structure and ground state.", "The Mn ions lie on a symmetry axis and, by a rough count from the net moment, may have their d level partly filled, and no run started from a Jahn–Teller distortion that alternates from ion to ion. So r²SCAN could have missed a gap that needs such a distortion, or an order of the orbitals or charges."]}, "run_times": {"this_property": ["r²SCAN single point (4 atoms, 500 k-points, spin-polarised): 22 s on 4 vCPUs (Intel Xeon).", "NumPy and SciPy, dipolar sum over the spin density: 2 s on 4 vCPUs (Intel Xeon).", "r²SCAN single point with force-theorem magnetic anisotropy, continued from the converged state, 2 runs (4 atoms, 500 k-points, spin-polarised): 2.2 min (4,000-point k-mesh for the non-self-consistent bands) and 3.9 min (13,500-point k-mesh for the non-self-consistent bands) on 4 vCPUs (Intel Xeon).", "Together these used 26 vCPU-minutes."]}}